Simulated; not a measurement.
{"formula": "Ni4Rh3Ir4", "space_group": "Immm", "property": "Mössbauer parameters", "of": {"nucleus": "193Ir"}, "method": {"name": "r²SCAN", "program": "dft", "known_error": "These runs use the DFT code's usual PAW data, as the ground state did."}, "notes": ["The hyperfine field rests on the calculated magnetic order, leaves out its orbital and dipolar parts, which can be as large, and isn't given as a value. It has hardly been tested at this nucleus, and may be several times off.", "Spin–orbit coupling is left out, which can move the gradients at and beside Ir. In our tests it moved some heavy elements' by next to nothing, and Bi's in Bi₂Se₃ by over half.", "The gradients are those of the magnetic state, whose order, uneven filling of the orbitals or slight distortion can give a site a gradient or an asymmetry that the structure's symmetry forbids."], "caution": "The crystal's structure or ground state is in some doubt; see the notes after the results.", "values": {"sites": {"Ir1": {"isomer_shift_mm_per_s": 0.79, "quadrupole_splitting_mm_per_s": -0.76, "Vzz_1e21_V_per_m2": -4.61, "asymmetry": 0.63, "Vzz_axis": "along a (towards a neighbouring Ir)", "contact_hyperfine_field_T": null}, "Ir2": {"isomer_shift_mm_per_s": 0.65, "quadrupole_splitting_mm_per_s": -0.95, "Vzz_1e21_V_per_m2": -6.15, "asymmetry": 0.07, "Vzz_axis": "along a (towards a neighbouring Ir)", "contact_hyperfine_field_T": null}}, "mean_isomer_shift_mm_per_s": 0.72}, "structure": {"cell": {"a": 2.682, "b": 3.655, "c": 28.789}, "sites": [["Ni", "4i", 0, 0, 0.1824], ["Ni", "4i", 0, 0, 0.4546], ["Rh", "2a", 0, 0, 0], ["Rh", "4i", 0, 0, 0.3637], ["Ir", "4i", 0, 0, 0.0894], ["Ir", "4i", 0, 0, 0.2734]], "relaxed_in": "r²SCAN", "starting_structure": "a calculated one from the Alexandria database"}, "ground_state": {"method": "r²SCAN", "program": "dft", "energy_above_hull_meV_per_atom": 35, "magnetic_order": "antiferromagnetic", "kind_of_order_is_decided_in_this_method": false}, "notes_on_the_results": {"notes": ["The parameters are for atoms at rest. Velocities are for the γ ray of 73 keV. The splitting has the sign of eQVzz, for the ground level's tabulated quadrupole moment Q of +751 mb (Stone, IAEA, INDC(NDS)-0833, 2021). A site's number counts its element's sites in the structure's order.", "At Ir1 the calculation gives a contact hyperfine field of size 13.0 T.", "At Ir2 the calculation gives a contact hyperfine field of size 2.2 T.", "By Löwdin's projections in the DFT code, Ir1's d orbitals hold 7.88 electrons, and dxy + dx²−y² − (dxz + dyz)/2 − dz² is +0.04, with z along the axis of Vzz; Ir2's d orbitals hold 7.88 electrons, and dxy + dx²−y² − (dxz + dyz)/2 − dz² is 0.00, with z along the axis of Vzz. These counts move charge from anions to cations, so they compare only between sites with like neighbours, and to about 0.03 electron. A positive imbalance makes Vzz more positive, but uneven p orbitals, which aren't counted, often outweigh it.", "The isomer shift is against Ir metal, from the density at the nucleus by a straight line that is fitted to the measured shifts of 7 sites. So few sites make the known error itself unsure, and five of them are complex ions, which we calculated in salts of our own choice.", "The remaining notes are on the crystal's structure and ground state.", "The magnetic order is undecided, since the lowest states are too close to rank with confidence. DFT often gives a metal weak moments that the real one lacks, so this one's may not be real."]}, "run_times": {"this_property": ["r²SCAN single point with electric field gradients (22 atoms, 720 k-points, spin-polarised): 6.0 min on 16 vCPUs (Intel Xeon).", "r²SCAN single point with electric field gradients on a coarser k-mesh as a check (22 atoms, 308 k-points, spin-polarised): 2.5 min on 16 vCPUs (Intel Xeon).", "r²SCAN single point (22 atoms, 324 k-points, spin-polarised): 5.3 min on 16 vCPUs (AMD EPYC).", "Together these used 3.7 vCPU-hours."]}}